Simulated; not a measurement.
{"series": "Al(N(CH3)2)(hfac)* (hfac is hexafluoroacetylacetonate, C5HO2F6), on the clean faces of conductors", "what_changes": "the face", "about": "These values are gathered from the members' own records, and the series may have further members that aren't given here. A pair of members is compared in the methods that have both. The methods disagree on it if two put it in opposite orders, each by more than any stated margin, and it's otherwise too close to tell if one is within that margin. Signs are counted likewise. A percentage is null where the mean size is within the margin. Agreement between methods doesn't show that they're right.", "quantities": [{"quantity": "the energy of Al(solid) + 7 CH4(g) + NH3(g) + 2 H2O(g) + 6 HF(g) → Al(N(CH3)2)(hfac)* + 17 H2(g), in eV", "methods_and_checks": ["Plane-wave PAW DFT. rev-vdW-DF2 made the structures and vibrations, from starts that learned potentials proposed, and r²SCAN+rVV10, optB88-vdW and RPBE are single points on those structures. optB88-vdW is close kin to rev-vdW-DF2, so their agreement shows little, and RPBE has no dispersion, so it binds large fragments too weakly. A star marks what is adsorbed. Each fragment is alone in its cell on a clean face, where a film that grows is crowded and rough. Energies are electronic, with no zero-point energy unless they say so. Against 9 binding energies of H, O and small molecules on Ru, Rh and Ir, derived from measurements, the mean absolute error was 0.33 eV (29% of the mean size) in rev-vdW-DF2, 0.49 (43%) in r²SCAN+rVV10, 0.33 (29%) in optB88-vdW and 0.29 (25%) in RPBE. In rev-vdW-DF2, all of them were too strong. RPBE's error is mostly that of NH₃ and two alkanes, which it binds too weakly or not at all. In rev-vdW-DF2, 7 differences between them of over 0.2 eV (0.61 on average) were 25% off, and 100% had the right sign. So rev-vdW-DF2 missed our pass mark (0.2 eV and 25%, with differences under 50% off and 85% right in sign). Trends between faces are barely tested. No measured case had a halogen, a precursor or a large ligand, or was on Mo or a compound. In all 26 whole reactions that were checked against tabulated enthalpies (of metal halides, carbonyls and RuO₄), all four methods put the way from the gaseous precursor to the film too far uphill, by a mean 1.6 to 1.9 eV a molecule (47% to 57% of the mean size). Their spread doesn't show this error, and how it's shared among the steps is unknown."], "members": [{"member": "η₂-CuAl(001)", "rev-vdW-DF2": 6.51, "r²SCAN+rVV10": 7.14, "optB88-vdW": 5.78, "RPBE": 10.91}, {"member": "θ-CuAl₂(001)", "rev-vdW-DF2": 6.89, "r²SCAN+rVV10": 7.68, "optB88-vdW": 6.16, "RPBE": 10.85}, {"member": "θ-CuAl₂(101)", "rev-vdW-DF2": 7.31, "r²SCAN+rVV10": 7.93, "optB88-vdW": 6.61, "RPBE": 11.43}], "agreement": {"margin": 0.05, "all methods but RPBE": {"on_each_member's_sign": {"agree": 3, "disagree": 0}, "on_each_pair's_order": {"agree": 3, "disagree": 0}}, "all methods": {"on_each_member's_sign": {"agree": 3, "disagree": 0}, "on_each_pair's_order": {"agree": 2, "disagree": 1}}, "r²SCAN+rVV10 against rev-vdW-DF2": {"on_each_member's_sign": {"agree": 3, "disagree": 0}, "on_each_pair's_order": {"agree": 3, "disagree": 0}, "mean_difference": 0.68, "mean_absolute_difference_as_percent_of_the_mean_size": 9.9, "mean_absolute_difference_in_changes_between_members_as_percent_of_their_mean_size": 21.2}, "optB88-vdW against rev-vdW-DF2": {"on_each_member's_sign": {"agree": 3, "disagree": 0}, "on_each_pair's_order": {"agree": 3, "disagree": 0}, "mean_difference": -0.72, "mean_absolute_difference_as_percent_of_the_mean_size": 10.4, "mean_absolute_difference_in_changes_between_members_as_percent_of_their_mean_size": 3.8}, "RPBE against rev-vdW-DF2": {"on_each_member's_sign": {"agree": 3, "disagree": 0}, "on_each_pair's_order": {"agree": 2, "disagree": 1}, "mean_difference": 4.16, "mean_absolute_difference_as_percent_of_the_mean_size": 60.3, "mean_absolute_difference_in_changes_between_members_as_percent_of_their_mean_size": 55.0}}}]}